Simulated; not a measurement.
{"formula": "CrMoO4", "space_group": "Cmmm", "property": "electric field gradients and quadrupole couplings", "method": {"name": "r²SCAN+U (U = 1 eV on Cr and 2.7 eV on Mo)", "program": "dft", "known_error": "In our tests on 74 crystals, none a known magnet or with a U, 83 quadrupole couplings lay typically 10% from the measured ones, but small ones can be far off, and in four salts with nearly degenerate d orbitals Fe's Mössbauer splittings were mostly 1.6 to 3 times too large."}, "notes": ["The gradients are for atoms at rest. Vzz is the tensor's principal value of largest size. A coupling is the size of eQVzz/h, for the isotope's tabulated quadrupole moment Q (Stone, IAEA, INDC(NDS)-0833, 2021). A site's number counts its element's sites in the structure's order.", "The gradients are those of the magnetic state, whose order, uneven filling of the orbitals or slight distortion can give a site a gradient or an asymmetry that the structure's symmetry forbids. Where it makes a site's atoms differ, the largest is given. An NQR line leaves out the hyperfine field of that order, which would split it.", "The remaining notes are on the crystal's structure and ground state.", "The gap in r²SCAN+U may be too narrow, but a U on Mo or W can also open a gap in a crystal that is really a metal.", "r²SCAN+U can choose the wrong magnetic order, or give one to a crystal that really has none."], "caution": "Some of these results are doubtful; see the notes after them.", "values": {"sites": {"Cr": {"Vzz_1e21_V_per_m2": -2.39, "asymmetry": 0.85, "isotope": "53Cr", "quadrupole_coupling_size_MHz": 8.66, "highest_NQR_line_MHz": 4.82}, "Mo": {"Vzz_1e21_V_per_m2": -3.26, "asymmetry": 0.54, "isotope": "95Mo", "quadrupole_coupling_size_MHz": 1.73, "highest_NQR_line_MHz": 0.495}, "O1": {"Vzz_1e21_V_per_m2": -3.51, "asymmetry": 0.21, "Vzz_axis": "along b", "isotope": "17O", "quadrupole_coupling_size_MHz": 2.18, "highest_NQR_line_MHz": 0.647}, "O2": {"Vzz_1e21_V_per_m2": -3.0, "asymmetry": 0.74, "Vzz_axis": "along a", "isotope": "17O", "quadrupole_coupling_size_MHz": 1.86, "highest_NQR_line_MHz": 0.513}}}, "structure": {"cell": {"a": 6.363, "b": 6.484, "c": 3.079}, "sites": [["Cr", "2a", 0, 0, 0], ["Mo", "2c", 0.5, 0, 0.5], ["O", "4h", 0.1997, 0, 0.5], ["O", "4i", 0, 0.3033, 0]], "relaxed_in": "r²SCAN+U (U = 1 eV on Cr and 2.7 eV on Mo)", "starting_structure": "a calculated one from the Materials Project"}, "ground_state": {"method": "r²SCAN+U", "program": "dft", "energy_above_hull_meV_per_atom": 0, "magnetic_order": "ferromagnetic"}, "notes_on_the_results": {"notes": ["By Löwdin's projections, O1's p orbital along the axis of Vzz holds 1.70 electrons, and the two across it 1.63 each on average; O2's p orbital along the axis of Vzz holds 1.69 electrons, and the two across it 1.63 each on average. These counts move charge from anions to cations, so they compare only between sites with like neighbours, and to about 0.03 electron. In our tests an imbalance of under 0.2 electron followed the gradient poorly.", "Where the asymmetry is near 1, Vzz's sign and axis say little.", "The remaining notes are on the crystal's structure and ground state.", "The electrons with a U may settle in several states, and this is the lowest that a search found in this cell.", "A U works against bonds between atoms of Mo or W, and favours moments in their place: in our tests with r²SCAN, it removed the pairs of MoO₂'s measured structure, and took the real La₂Mo₂O₇ from 9 to 67 meV per atom above the hull. Here such atoms have moments and lie near enough to bond, so those moments, the structure and any gap may be false, and the crystal may seem more stable than it is."]}, "run_times": {"this_property": ["r²SCAN+U single point with electric field gradients (6 atoms, 576 k-points, spin-polarised): 25 s on 4 vCPUs (AMD EPYC).", "r²SCAN+U single point (6 atoms, 576 k-points, spin-polarised): 25 s on 4 vCPUs (AMD EPYC).", "Together these used 3.3 vCPU-minutes."]}}